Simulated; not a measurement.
{"formula": "V3OF11", "space_group": "P2_1", "property": "magnetic ground state among collinear orders", "method": {"name": "r²SCAN+U+rVV10 (U = 1 eV on V)", "program": "dft", "known_error": "On oxides and halides with a U in our tests, it told rightly whether a magnet has a net moment or is an antiferromagnet in 158 of 184, missed measured ordered moments by 0.3 μB on average, and gave an order to 10 of 11 that really have none. Its competing phases and elements may have used any of our builds. Put on one zero, their energies agreed within 0.13 meV per atom in nine of ten, but about one magnetic run in fifty ended in another state."}, "notes": ["The moments are spins alone, and a site's is that within a sphere whose radius is about 0.4 of its atom's shortest bond.", "A label such as V1 counts that element's sites, in the structure's order.", "In our tests on five chlorides and bromides, the gap in r²SCAN with a U was up to 1.5 eV too narrow. We have tested no fluoride, whose gap may be several eV too narrow.", "A U can give moments to a compound with one d electron that really has none, as it does the metal SrVO₃, and VO₂, whose ions really pair."], "caution": "Some of these results are doubtful; see the notes after them.", "structure": {"cell": {"a": 5.364, "b": 4.965, "c": 13.881, "beta": 98.45}, "sites": [["V", "2a", 0.0828, 0, 0.1664], ["V", "2a", 0.2854, 0.5607, 0.5091], ["V", "2a", 0.4171, 1.0002, 0.8336], ["O", "2a", 0.4534, 0.2224, 0.4634], ["F", "2a", 0.066, 0.8051, 0.5377], ["F", "2a", 0.0629, 0.8719, 0.0497], ["F", "2a", 0.1059, 0.1907, 0.7993], ["F", "2a", 0.1056, 0.1132, 0.2849], ["F", "2a", 0.217, 0.617, 0.3848], ["F", "2a", 0.2286, 0.6907, 0.8679], ["F", "2a", 0.2684, 0.3074, 0.1324], ["F", "2a", 0.2688, 0.3622, 0.611], ["F", "2a", 0.3961, 0.8712, 0.7169], ["F", "2a", 0.3976, 0.8071, 0.201], ["F", "2a", 0.4402, 0.1148, 0.952]], "relaxed_in": "r²SCAN+U+rVV10 (U = 1 eV on V)", "starting_structure": "a calculated one from the Materials Project"}, "values": {"magnetic_order": "ferrimagnetic", "kind_of_order_is_decided_in_this_method": true, "net_moment_μB_per_formula_unit": 0.0, "site_moments_μB": {"V1": 0.75, "V3": -0.75, "F2": -0.04, "F4": -0.05, "F9": 0.04, "F11": 0.05}, "list_of_orders": [{"order": "spins opposed in all of the V1–V3 pairs at 3.65 Å, all at 5.20 Å and none at 9.18 Å", "energy_meV_per_magnetic_atom": -6.2}, {"order": "spins opposed in all of the V1–V3 pairs at 3.65 Å, none at 5.20 Å and all at 9.18 Å", "energy_meV_per_magnetic_atom": -6.2}, {"order": "the ground state's order (spins opposed in all of the V1–V3 pairs at 3.65 Å, all at 5.20 Å and all at 9.18 Å)", "energy_meV_per_magnetic_atom": -6.2}, {"order": "spins opposed in all of the V1–V3 pairs at 3.65 Å, none at 5.20 Å and none at 9.18 Å", "energy_meV_per_magnetic_atom": -6.2}, {"order": "parallel spins", "energy_meV_per_magnetic_atom": 0}]}, "ground_state": {"method": "r²SCAN+U+rVV10", "program": "dft", "energy_above_hull_meV_per_atom": 5}, "notes_on_the_results": {"notes": ["By their coarse meshes of k-points, the list's energies can be several meV off.", "Its opposed V moments are equal, as in an antiferromagnet, and it counts as ferrimagnetic only because no symmetry relates their sites. Spins are opposed in all of the V1–V3 pairs at 3.65 Å and in none of the V1–V1 pairs at 4.97 Å. The pairs that F bridges at over 140° are V–F–V at 3.65 Å (143°), all opposed.", "This is the lowest state found from 21 collinear starts. The list's distances and energies, per magnetic atom, are from rougher runs with fewer k-points, on the structure relaxed from parallel spins. With the two compared states relaxed and with the full k-points, this state lies 6.9 meV per magnetic atom below parallel spins. The list leaves out further states, from −3.4 up. The atoms that count as magnetic here are 2/3 of the V.", "The electrons with a U may settle in several states, and this is the lowest that a search found in this cell."]}}